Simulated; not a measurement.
{"formula": "Zr4ZnGaN2", "space_group": "P-6m2", "property": "orbital make-up of the electronic states", "method": {"name": "r²SCAN, with Löwdin's projections of the states", "program": "our DFT code", "known_error": "In our tests on 61 crystals, our DFT code and VASP agreed within 0.05 eV on a centre and 1 point on a share nine times in ten, but another choice of orbitals often changes a share by 10 to 60% of itself, and typically moves a centre by 0.1 eV, or by 0.3 for an early metal's d and 0.7 for a metal's p."}, "notes": ["Our DFT code projects the states on free atoms' orbitals, made orthogonal by Löwdin's method, and our own script averages over energy, so counts and shares are approximate.", "A shell's centre is the mean energy of the middle 80% of its filled states, over all its element's atoms, and its marks are the means around their 10% and 90% points. Its count includes its share of the bonds, so a formally empty shell has one too.", "What a shell has below the lowest energy that is counted, as in the 2s bands of N, O and F, is left out, so its count can be short.", "In our tests against measurement (in arXiv:1505.05245 and arXiv:2007.11150), r²SCAN put the d states of Zn and Cd 1.6 to 3.2 eV too high.", "Energies are from the Fermi level, and states are counted down to −12 eV, or −17 for Zn 3d and Ga 4s. A shell may have gaps between its marks, so its centre is a mean and needn't be a level. Weight in a distant band can pull a mark far out, and the centre too.", "Densities of states are of both spins, and are converged to about 5%, except beside narrow peaks and in dips. Those at the Fermi level are averaged over about 0.1 eV, so beside a steep edge they take in its tail.", "The rest of the states lies in shells that aren't named, such as most elements' outer s, or in no orbital, as between the atoms. Most metals' empty p shells aren't projected on, so their neighbours' counts and shares take in part of that weight."], "values": {"filled_shells": {"Zr 4d": {"electrons_per_atom": 2.8, "centre_eV": -2.63, "lower_mark_eV": -5.9, "upper_mark_eV": -0.5}, "Zn 3d": {"electrons_per_atom": 9.9, "centre_eV": -6.87, "lower_mark_eV": -7.0, "upper_mark_eV": -6.7}, "Ga 4s": {"electrons_per_atom": 1.2, "centre_eV": -6.09, "lower_mark_eV": -8.2, "upper_mark_eV": -3.6}, "Ga 4p": {"electrons_per_atom": 2.2, "centre_eV": -2.31, "lower_mark_eV": -6.3, "upper_mark_eV": -1.0}, "N 2p": {"electrons_per_atom": 4.0, "centre_eV": -5.26, "lower_mark_eV": -6.1, "upper_mark_eV": -4.2}}, "states_at_the_fermi_level_per_eV_per_atom": 0.35, "mean_states_per_eV_per_atom_in_ranges_from_the_fermi_level": {"−1.5 to 0 eV": 0.57, "−0.3 to 0 eV": 0.3, "0 to 0.3 eV": 0.33, "0 to 1.5 eV": 0.44}, "shares_at_the_fermi_level_percent": {"Zr 4d": 82, "Ga 4p": 4, "N 2p": 3, "Ga 4s": 1, "Zn 3d": 1, "the rest": 10}, "states_at_the_fermi_level_per_eV_per_atom_of_its_element": {"Zr 4d": 0.57, "Zn 3d": 0.017, "Ga 4s": 0.017, "Ga 4p": 0.11, "N 2p": 0.038}}, "structure": {"cell": {"a": 3.276, "c": 13.931}, "sites": [["Zr", "2g", 0, 0, 0.3399], ["Zr", "2h", "1/3", "2/3", 0.1605], ["Zn", "1a", 0, 0, 0], ["Ga", "1d", "1/3", "2/3", 0.5], ["N", "2i", "2/3", "1/3", 0.249]], "relaxed_in": "r²SCAN", "starting_structure": "a calculated one from the Open Quantum Materials Database"}, "ground_state": {"method": "r²SCAN", "program": "our DFT code", "energy_above_hull_meV_per_atom": 96, "magnetic_order": "none"}, "notes_on_the_results": {"notes": ["Within 1.5 eV of the Fermi level the density of states, per eV and atom and averaged over about 0.1 eV, is highest (1.00) at −1.30 eV. It stays above half of that from −1.53 to −1.12 eV, which reaches beyond those 1.5 eV. Within 1.5 eV of the Fermi level it is lowest (0.28) at −0.20 eV."]}, "run_times": {"this_property": ["Our DFT code, r²SCAN single point with density of states (8 atoms, 432 k-points, 2,645-point k-mesh for the density of states): 47 s on 4 vCPUs (AMD EPYC)."]}}